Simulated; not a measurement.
{"formula": "C4H8Cl2GeO2", "space_group": "C2/c", "property": "Bader charges", "method": {"name": "r²SCAN+rVV10, with Bader's analysis of the density", "program": "our DFT code", "known_error": "In our tests on over 100 crystals, our DFT code's and VASP's mean charges of an element differed by 0.01 e in the median, and by about 0.3 e at most, in perchlorates, where our DFT code's match a calculation with all the electrons."}, "notes": ["A Bader charge is not an oxidation state: in a salt it's usually smaller, and in an alloy it also counts how the atoms share the space.", "Our own script averages the atoms' charges, and gives any maximum of the density on a bond between two like atoms of a non-metal or metalloid to those atoms.", "The remaining notes are on the crystal's structure and ground state.", "The gap in r²SCAN+rVV10 is typically 20 to 30% too narrow, by our tests."], "structure": {"cell": {"a": 7.521, "b": 11.63, "c": 8.576, "beta": 96.42}, "sites": [["Ge", "4e", 0, 0.0234, 0.25], ["H", "8f", 0.1211, 0.3599, 0.9066], ["H", "8f", 0.1205, 0.4313, 0.4075], ["H", "8f", 0.1636, 0.2899, 0.7294], ["H", "8f", 0.1636, 0.3603, 0.2314], ["C", "8f", 0.0984, 0.3631, 0.7784], ["C", "8f", 0.0984, 0.434, 0.2791], ["O", "8f", 0.1817, 0.4645, 0.7239], ["Cl", "8f", 0.0173, 0.1592, 0.4465]], "relaxed_in": "r²SCAN+rVV10", "starting_structure": "a measured one from the Crystallography Open Database"}, "values": {"mean_charges_e": {"Ge": 1.22, "H": 0.06, "C": 0.45, "O": -1.12, "Cl": -0.63}, "mean_basin_volumes_Å3": {"Ge": 19.2, "H": 6.4, "C": 7.4, "O": 12.2, "Cl": 31.2}}, "ground_state": {"method": "r²SCAN+rVV10", "program": "our DFT code", "energy_above_hull_meV_per_atom": 179, "magnetic_order": "none"}, "run_times": {"this_property": ["Our DFT code, r²SCAN+rVV10 single point with Bader charges (34 atoms, 135 k-points): 17 s on 16 vCPUs (AMD EPYC)."]}}